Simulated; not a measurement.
{"subject": "A step of wet etching: the Si–F bond of Si(OH)₃–F, attacked in water by OH⁻, with 3 further water molecules", "context": "The molecule can be a dissolved product of etching. The etchant is met in TMAH, KOH and ammonia baths. Clusters and etchants are crossed systematically, so this needn't be a workable etch, and one step's rate isn't a film's etch rate.", "cluster_smiles": "O[Si:1](O)(O)[F:2]", "etchant_smiles": "[OH-:3]", "numbered_atoms": "1 is the centre, 2 leaves it, and 3 or an atom like it attacks. Protons on N, O, S and halogens are free to move, so the names are of the starting forms.", "total_charge": -1, "method": {"search": "A learned potential (OrbMol-v2), with a correction for the solvent that we fitted to DFT, searched at random for the complexes, intermediates and saddles, with protons passing directly or by way of the other molecules. It kept only paths on which the named etchant breaks the named bond, though a water may bind the centre too, and which leave the cluster's other bonds whole. So an attack by another of the molecules, on another bond or on a capping group may be faster. Most of that search ran on a quicker network that we taught to copy the potential, which then refined the lowest. All structures are closed shells, so no path by way of radicals, or of the solid's own electrons and holes, was searched.", "structures_and_vibrations": "B3LYP-D4 in PySCF, in a C-PCM continuum of water with SMD's radii (but at least 2 Å for metals), then converged the lowest candidates, followed each saddle downhill to both its ends by relaxations in short steps, and gave the vibrations, by differences of its forces. Its basis is def2-SVP on H to F, and def2-TZVP on heavier atoms without the main groups' f functions, with diffuse functions on N, chalcogens and halogens. Every structure, vibration and energy here is from DFT or beyond. ", "energies": "Final energies are single points by PySCF, in the def2-TZVPD basis with density fitting, in SMD's continuum of water at 25 °C, with SMD18's radii for Br and I and at least 2 Å for each metal. Elements past Kr have def2's scalar-relativistic core potentials, and there is no other relativity, no spin–orbit coupling and no counterpoise correction. The second continuum is C-PCM, with 1.2 times the van der Waals radii (1.32 Å for H, and at least 2.4 Å for metals) and no surface tensions. The values in a vacuum are on the same structures. There most ions with two or more negative charges don't bind their last electrons, which only the basis holds in. CCSD(T) is a composite estimate of its basis limit in a vacuum, with ωB97M-V's solvation energy added: Hartree–Fock in quadruple zeta, MP2's correlation extrapolated from triple and quadruple zeta (both by PySCF), and Psi4's DLPNO-CCSD(T) less its local MP2 in triple zeta, with its normal cut-offs, but for a tight one on pairs and looser ones on triples. The bases are jun-cc-pV(n+d)Z for H, B to F and Al to Cl, cc-pwCVnZ for the d block, and aug-cc-pwCVnZ less its highest diffuse shell for the heavier p block, with core potentials from Cu on. The d block's outer cores and the heavier p block's d shells are correlated, and other cores are frozen. On 14 small reactions of ours, the local approximation was 0.014 eV (0.6% of their mean size) from canonical CCSD(T) on average, and at most 0.04 eV (3%), and bound every complex a little too weakly.", "charges_and_bond_orders": "Charges, Wiberg's bond orders (both in intrinsic atomic orbitals) and frontier levels are ωB97M-V's in SMD. Atoms are numbered by their lines in that point's own structure, and angles are in degrees.", "free_energies": "A free energy adds to each method's energy the zero-point and thermal terms of a rigid rotor and harmonic oscillator, with Grimme's free-rotor entropy for soft modes, at 1 mol/L. Each state is the lowest arrangement that was found for it, with no symmetry number or entropy of conformers, so values are for one bond. Changes of conformer and of hydrogen bonds, the moves of protons away from an intermediate's centre or within the reactants' and products' complexes, and a metal's uptake of water are all taken to be fast.", "barriers_and_rates": "The barrier is the largest rise in free energy along the path, from the separate reactants, their complex, or any intermediate that is reached before that rise's top. B3LYP-D4, with estimated thermal terms, judges which minima off the path are so reached. But where such a minimum seemed deep enough to raise the barrier, and its way in lay within about 30 kJ/mol of that top, ωB97M-V at 25 °C settles it for all methods. Every method's barrier is along the path that is lowest by ωB97M-V, which needn't be its own lowest. Rates are Eyring's, with no tunnelling or recrossing. The continuum is that of pure water at 25 °C at every temperature, which is a rough stand-in for a hot or concentrated bath, and its own entropy is counted in the energy. Bringing molecules together costs a gas's entropy here, so a barrier from the separate reactants probably grows too fast with temperature, by roughly 15 kJ/mol in 100 K, and these rates give no reliable activation energy."}, "known_errors": "These calculations missed their check against measurements, in every method. On 31 measured rates of molecules in water, ωB97M-V's barriers are 13 kJ/mol (17%) off on average, which is over a hundredfold in rate. It orders 49 of 53 clearly different pairs of molecules' rates rightly, but its differences are about as far off as the measured ones are large. Against 19 etch rates of Si, Ge and their compounds, each taken as one site's barrier, it's 27 kJ/mol (30%) off, and orders only 16 of 21 clear pairs rightly, so it doesn't predict selectivities. Its 22 activation energies are 30 kJ/mol (51%) too low on average. No molecule tested an oxidation, fluoride's attack on Si, or any bond of Si or Ge but Si–O, and nothing tested HfO₂, ZrO₂, a low-k film or any III–V compound but AlN. Water's own path also runs in such a bath, so a barrier above water's doesn't mean that this etchant slows the step. In our own tests, three new searches in place of the one, with an earlier and less thorough way of following them up, moved 102 barriers by 4 kJ/mol (6%) on average, 13 of them by over 10, and by at most 26. Converging and vibrating the structures again in a triple-zeta basis on every atom moved 21 smaller cases' barriers by 1.2 kJ/mol (1.4%) on average, and by at most 4. The forces leave out the grid's response. Adding it, on a finer grid, moved 34 structures' free energies by 0.3 kJ/mol on average (0.4% of a typical barrier), and by at most 3.", "separate_reactants": {"about": "The zero of every level is the cluster alone at 1 mol/L, and the etchant together with its waters at 1 mol/L, each in the continuum.", "cluster": {"centre": "Si2", "centre's_charge": 2.03, "centre's_neighbours": [{"atoms": "Si2–F5", "group": "F, which leaves", "length_ang": 1.612, "bond_order": 0.62, "charge": -0.59, "hydrogen_bonds_accepted": 0}, {"atoms": "Si2–O1", "group": "OH", "length_ang": 1.621, "bond_order": 0.77, "charge": -0.91, "hydrogen_bonds_accepted": 0, "angle_from_the_leaving_atom": 109}, {"atoms": "Si2–O3", "group": "OH", "length_ang": 1.624, "bond_order": 0.77, "charge": -0.92, "hydrogen_bonds_accepted": 0, "angle_from_the_leaving_atom": 107}, {"atoms": "Si2–O4", "group": "OH", "length_ang": 1.617, "bond_order": 0.77, "charge": -0.91, "hydrogen_bonds_accepted": 0, "angle_from_the_leaving_atom": 111}], "highest_filled_eV": -11.903, "lowest_empty_eV": 0.567}, "etchant_with_its_waters": {"molecules": "OH⁻ + 3 H₂O", "highest_filled_eV": -9.85}}, "mechanism": "associative: the centre takes a new group, and the bond breaks afterwards", "lowest_path_found": [{"point": "the reactants' complex", "molecules": "SiH₂O₃F⁻ + 4 H₂O", "free_energy_at_25_C_kJ_per_mol": {"ωB97M-V": -24.2, "PBE0-D3(BJ)": -27.3, "r²SCAN-D4": -28.9, "LC-ωPBE-D3(BJ)": -19.5, "CCSD(T)": -24.6, "ωB97M-V in C-PCM": -30.5}, "energy_without_thermal_terms_by_ωB97M-V_kJ_per_mol": -98.4, "centre": "Si2", "centre's_charge": 1.92, "centre's_neighbours": [{"atoms": "Si2–F5", "group": "F, which leaves", "length_ang": 1.645, "bond_order": 0.56, "charge": -0.62, "hydrogen_bonds_accepted": 0}, {"atoms": "Si2–O1", "group": "OH", "length_ang": 1.641, "bond_order": 0.74, "charge": -0.95, "hydrogen_bonds_accepted": 0, "angle_from_the_leaving_atom": 105}, {"atoms": "Si2–O3", "group": "OH", "length_ang": 1.641, "bond_order": 0.74, "charge": -0.95, "hydrogen_bonds_accepted": 0, "angle_from_the_leaving_atom": 105}, {"atoms": "Si2–O4", "group": "O", "length_ang": 1.581, "bond_order": 0.97, "charge": -1.09, "hydrogen_bonds_accepted": 2, "angle_from_the_leaving_atom": 109}]}, {"point": "saddle 1", "what": "Between the two ends of its descents, Si2–O6 forms, H12 moves from O9 to O4 and H13 moves from O6 to O9.", "unstable_mode_per_cm": "210i", "that_mode_mostly_changes": ["O9–H13", "Si2–O6", "O6–H13"], "free_energy_at_25_C_kJ_per_mol": {"ωB97M-V": 23.6, "PBE0-D3(BJ)": 23.6, "r²SCAN-D4": 15.8, "LC-ωPBE-D3(BJ)": 28.3, "CCSD(T)": 28.5, "ωB97M-V in C-PCM": 16.7}, "energy_without_thermal_terms_by_ωB97M-V_kJ_per_mol": -53.9, "centre": "Si2", "centre's_charge": 1.93, "centre's_neighbours": [{"atoms": "Si2–F5", "group": "F, which leaves", "length_ang": 1.668, "bond_order": 0.53, "charge": -0.65, "hydrogen_bonds_accepted": 0}, {"atoms": "Si2–O1", "group": "OH", "length_ang": 1.664, "bond_order": 0.71, "charge": -0.93, "hydrogen_bonds_accepted": 0, "angle_from_the_leaving_atom": 93}, {"atoms": "Si2–O3", "group": "OH", "length_ang": 1.647, "bond_order": 0.75, "charge": -0.94, "hydrogen_bonds_accepted": 0, "angle_from_the_leaving_atom": 95}, {"atoms": "Si2–O4", "group": "OH", "length_ang": 1.646, "bond_order": 0.75, "charge": -0.96, "hydrogen_bonds_accepted": 0, "angle_from_the_leaving_atom": 95}, {"atoms": "Si2–O6", "group": "OH₂", "length_ang": 2.138, "bond_order": 0.28, "charge": -0.79, "hydrogen_bonds_accepted": 0, "angle_from_the_leaving_atom": 176}], "other_changing_bonds": [{"atoms": "O6–H13", "length_ang": 1.087, "bond_order": 0.56}, {"atoms": "O9–H12", "length_ang": 1.682, "bond_order": 0.13}, {"atoms": "O9–H13", "length_ang": 1.378, "bond_order": 0.3}]}, {"point": "intermediate 1", "what": "an adduct", "molecules": "SiH₄O₄F⁻ + 3 H₂O", "free_energy_at_25_C_kJ_per_mol": {"ωB97M-V": -21.9, "PBE0-D3(BJ)": -15.0, "r²SCAN-D4": -18.9, "LC-ωPBE-D3(BJ)": -15.9, "CCSD(T)": -20.6, "ωB97M-V in C-PCM": -26.4}, "energy_without_thermal_terms_by_ωB97M-V_kJ_per_mol": -107.1, "centre": "Si2", "centre's_charge": 1.91, "centre's_neighbours": [{"atoms": "Si2–F5", "group": "F, which leaves", "length_ang": 1.77, "bond_order": 0.46, "charge": -0.67, "hydrogen_bonds_accepted": 0}, {"atoms": "Si2–O1", "group": "OH", "length_ang": 1.684, "bond_order": 0.69, "charge": -0.93, "hydrogen_bonds_accepted": 0, "angle_from_the_leaving_atom": 89}, {"atoms": "Si2–O3", "group": "OH", "length_ang": 1.692, "bond_order": 0.66, "charge": -0.89, "hydrogen_bonds_accepted": 1, "angle_from_the_leaving_atom": 88}, {"atoms": "Si2–O4", "group": "OH", "length_ang": 1.693, "bond_order": 0.66, "charge": -0.9, "hydrogen_bonds_accepted": 1, "angle_from_the_leaving_atom": 89}, {"atoms": "Si2–O6", "group": "OH", "length_ang": 1.737, "bond_order": 0.57, "charge": -0.91, "hydrogen_bonds_accepted": 1, "angle_from_the_leaving_atom": 177}]}, {"point": "saddle 2", "what": "Between the two ends of its descents, Si2–F5 breaks.", "unstable_mode_per_cm": "156i", "that_mode_mostly_changes": ["Si2–F5"], "free_energy_at_25_C_kJ_per_mol": {"ωB97M-V": -14.8, "PBE0-D3(BJ)": -4.4, "r²SCAN-D4": -12.4, "LC-ωPBE-D3(BJ)": -6.6, "CCSD(T)": -8.9, "ωB97M-V in C-PCM": -12.1}, "energy_without_thermal_terms_by_ωB97M-V_kJ_per_mol": -94.5, "centre": "Si2", "centre's_charge": 1.9, "centre's_neighbours": [{"atoms": "Si2–F5", "group": "F, which leaves", "length_ang": 2.147, "bond_order": 0.24, "charge": -0.66, "hydrogen_bonds_accepted": 2}, {"atoms": "Si2–O1", "group": "OH", "length_ang": 1.664, "bond_order": 0.71, "charge": -0.93, "hydrogen_bonds_accepted": 0, "angle_from_the_leaving_atom": 82}, {"atoms": "Si2–O3", "group": "OH", "length_ang": 1.687, "bond_order": 0.65, "charge": -0.95, "hydrogen_bonds_accepted": 0, "angle_from_the_leaving_atom": 175}, {"atoms": "Si2–O4", "group": "OH", "length_ang": 1.66, "bond_order": 0.71, "charge": -0.93, "hydrogen_bonds_accepted": 0, "angle_from_the_leaving_atom": 81}, {"atoms": "Si2–O6", "group": "OH", "length_ang": 1.65, "bond_order": 0.74, "charge": -0.94, "hydrogen_bonds_accepted": 0, "angle_from_the_leaving_atom": 85}]}, {"point": "the products' complex", "molecules": "SiH₄O₄ + F⁻ + 3 H₂O", "free_energy_at_25_C_kJ_per_mol": {"ωB97M-V": -40.4, "PBE0-D3(BJ)": -43.4, "r²SCAN-D4": -44.7, "LC-ωPBE-D3(BJ)": -39.5, "CCSD(T)": -36.2, "ωB97M-V in C-PCM": -46.5}, "energy_without_thermal_terms_by_ωB97M-V_kJ_per_mol": -115.0, "centre": "Si2", "centre's_charge": 1.93, "centre's_neighbours": [{"atoms": "Si2–F5", "group": "F, which leaves", "length_ang": 3.608, "bond_order": 0, "charge": -0.69, "hydrogen_bonds_accepted": 3}, {"atoms": "Si2–O1", "group": "OH", "length_ang": 1.633, "bond_order": 0.75, "charge": -0.96, "hydrogen_bonds_accepted": 0}, {"atoms": "Si2–O3", "group": "OH", "length_ang": 1.638, "bond_order": 0.76, "charge": -0.96, "hydrogen_bonds_accepted": 0}, {"atoms": "Si2–O4", "group": "OH", "length_ang": 1.646, "bond_order": 0.72, "charge": -0.93, "hydrogen_bonds_accepted": 0}, {"atoms": "Si2–O6", "group": "OH", "length_ang": 1.631, "bond_order": 0.77, "charge": -0.97, "hydrogen_bonds_accepted": 0}]}], "barrier": {"at_25_C_kJ_per_mol": {"ωB97M-V": 47.8, "PBE0-D3(BJ)": 50.9, "r²SCAN-D4": 44.8, "LC-ωPBE-D3(BJ)": 47.7, "CCSD(T)": 53.1, "ωB97M-V in C-PCM": 47.2}, "range_over_the_methods_kJ_per_mol": 8.3, "that_range_as_percent_of_ωB97M-V's_barrier": 17, "by_ωB97M-V_it_runs": "from the reactants' complex to saddle 1", "its_parts_by_ωB97M-V_kJ_per_mol": {"energy_in_a_vacuum": 52.9, "the_continuum": -8.3, "zero_point_energy": -3.5, "thermal_enthalpy": -4.5, "minus_T_times_entropy": 11.3}, "the_same_rise_by_the_structures'_B3LYP-D4_kJ_per_mol": 63.9}, "rates": [{"celsius": 25, "barrier_by_ωB97M-V_kJ_per_mol": 47.8, "log10_of_the_rate_per_second_with_1_mol_per_L_of_etchant": {"ωB97M-V": 4.4, "PBE0-D3(BJ)": 3.9, "r²SCAN-D4": 5.0, "LC-ωPBE-D3(BJ)": 4.4, "CCSD(T)": 3.5, "ωB97M-V in C-PCM": 4.5}, "log10_of_the_dilute_rate_constant_from_the_separate_reactants_by_ωB97M-V_L_per_mol_s": 8.7}, {"celsius": 80, "barrier_by_ωB97M-V_kJ_per_mol": 49.5, "log10_of_the_rate_per_second_with_1_mol_per_L_of_etchant": {"ωB97M-V": 5.5, "PBE0-D3(BJ)": 5.1, "r²SCAN-D4": 6.0, "LC-ωPBE-D3(BJ)": 5.6, "CCSD(T)": 4.8, "ωB97M-V in C-PCM": 5.6}}], "net_reaction": {"about": "That bond's reaction with the neutral reagent, between separate molecules in the continuum with no explicit water, each at 1 mol/L but for water, which is pure. Against eight measured equilibria, ωB97M-V's net reactions are 28 kJ/mol (109%) too favourable for the four in which HF replaces a borate's OH, and 6 (47%) off on average for the rest. Against the NBS tables (Wagman et al., J. Phys. Chem. Ref. Data 11, Suppl. 2, 1982), ωB97M-V in SMD hydrates a lone HF 14 kJ/mol (43%) too weakly, and a water 4 kJ/mol (16%) too strongly, which by itself makes the side with HF too high.", "smiles": "O + O[Si](O)(O)F >> F + O[Si](O)(O)O", "free_energy_at_25_C_kJ_per_mol": {"ωB97M-V": 34.2, "PBE0-D3(BJ)": 32.8, "r²SCAN-D4": 36.2, "LC-ωPBE-D3(BJ)": 33.0, "CCSD(T)": 35.1, "ωB97M-V in C-PCM": 31.8}, "energy_without_thermal_terms_by_ωB97M-V_kJ_per_mol": 40.0}, "starts_in_the_search": 10221, "series": ["Si–F, with OH or F on the centre, in which what changes is the number of F groups on the centre", "Si–F, with OH or OSiH₃ on the centre, in which what changes is the number of OSiH₃ groups on the centre", "Si(OH)₃–F with each etchant"], "structures_ang": {"the separate cluster": ["O -1.087 -1.129 0.441", "Si -0.142 0.113 -0.001", "O 1.451 -0.195 -0.054", "O -0.678 0.520 -1.471", "F -0.366 1.325 1.038", "H -0.945 -1.585 1.284", "H 1.980 -0.239 0.757", "H -0.212 1.190 -1.994"], "the reactants' complex": ["O 0.720 1.138 -1.926", "Si 0.829 -0.089 -0.843", "O 0.645 -1.445 -1.749", "O -0.085 0.028 0.442", "F 2.407 -0.104 -0.381", "O 0.204 3.584 -0.830", "O -0.768 2.360 1.389", "O -0.113 -3.668 -0.357", "O -0.952 -2.092 1.689", "H 0.544 2.045 -1.569", "H 0.381 -2.276 -1.279", "H -0.604 -1.250 1.245", "H -0.189 3.250 0.021", "H -0.234 2.522 2.182", "H -0.494 1.441 1.064", "H -0.464 -3.195 0.443", "H -0.520 4.045 -1.280", "H -0.883 -4.100 -0.755", "H -0.424 -2.194 2.495"], "saddle 1": ["O 3.059 -0.823 0.084", "Si 1.980 0.435 0.219", "O 1.153 0.639 1.629", "O 1.486 1.241 -1.128", "F 3.181 1.525 0.608", "O 0.551 -1.055 -0.337", "O -2.820 0.352 -0.200", "O -1.398 -0.245 2.040", "O -0.847 0.219 -1.894", "H 2.635 -1.653 -0.178", "H 0.016 -1.401 0.394", "H 0.630 0.948 -1.551", "H -0.139 -0.605 -1.046", "H -1.953 -0.046 1.239", "H -3.141 1.266 -0.181", "H 0.251 0.255 1.739", "H -1.563 -1.178 2.241", "H -0.976 -0.205 -2.755", "H -2.106 0.330 -0.920"], "intermediate 1": ["O 2.500 -1.545 -0.776", "Si 0.918 -1.090 -0.419", "O -0.064 -0.326 -1.566", "O 0.287 -1.508 1.094", "F 0.352 -2.646 -1.045", "O 1.429 0.473 0.142", "O -1.735 1.848 -1.482", "O -0.322 2.414 0.884", "O -1.284 0.313 2.509", "H 2.563 -2.447 -1.121", "H -0.533 -0.965 -2.122", "H -0.100 -2.396 1.109", "H 2.123 0.428 0.813", "H -1.145 1.055 -1.518", "H -2.621 1.491 -1.320", "H -0.933 2.391 0.116", "H 0.362 1.742 0.628", "H -0.746 -0.368 2.046", "H -1.050 1.137 2.027"], "saddle 2": ["O 1.169 -1.786 -1.252", "Si 0.504 -0.310 -1.636", "O 1.370 -0.013 -3.053", "O -0.978 -0.267 -2.384", "F -0.729 -0.766 0.062", "O 1.010 0.988 -0.753", "O 0.434 -1.143 2.400", "O -2.255 1.171 1.006", "O 0.374 1.644 1.945", "H 0.787 -2.178 -0.453", "H 2.323 0.088 -2.933", "H -1.701 -0.468 -1.772", "H 0.727 1.104 0.179", "H 0.007 -1.098 1.507", "H 1.301 -1.546 2.243", "H -1.757 0.423 0.589", "H -2.502 1.749 0.269", "H -0.587 1.673 1.745", "H 0.504 0.735 2.291"], "the products' complex": ["O 1.430 -0.358 -1.875", "Si -0.198 -0.417 -1.752", "O -0.632 -1.600 -0.706", "O -0.645 -0.776 -3.294", "F -1.144 1.525 1.139", "O -0.888 1.001 -1.337", "O 1.229 1.237 2.110", "O -2.077 -0.861 1.445", "O 2.737 -0.305 0.470", "H 1.938 -0.353 -1.018", "H -1.215 -1.375 0.068", "H -1.593 -0.777 -3.495", "H -0.983 1.239 -0.362", "H 0.310 1.383 1.740", "H 1.610 2.122 2.207", "H -1.790 0.096 1.407", "H -3.034 -0.848 1.292", "H 2.757 -1.184 0.876", "H 2.188 0.251 1.085"]}, "run_times": ["search by a learned potential (OrbMol-v2) plus a model of solvation, 2 runs (11 to 19 atoms): 298 to 896 s each on 16 vCPUs (AMD EPYC, Intel Xeon).", "convergence of saddles, with the descents to their ends, by B3LYP-D4 in C-PCM water, in PySCF, 2 runs (19 atoms): 320 to 360 s each on 8 vCPUs (AMD EPYC).", "relaxation of the lowest candidates by B3LYP-D4 in C-PCM water, in PySCF, 3 runs (19 atoms): 168 to 323 s each on 8 vCPUs (AMD EPYC).", "vibrations by B3LYP-D4 in C-PCM water, in PySCF, 5 runs (19 atoms): 197 to 367 s each on 16 vCPUs (AMD EPYC, Intel Xeon).", "search by a learned potential (OrbMol-v2) plus a model of solvation, 4 runs (2 to 9 atoms): 10 to 208 s each on 4 vCPUs (AMD EPYC).", "relaxation of the lowest candidates by B3LYP-D4 in C-PCM water, in PySCF, 5 runs (2 to 11 atoms): 12 to 108 s each on 4 vCPUs (AMD EPYC).", "vibrations by B3LYP-D4 in C-PCM water, in PySCF, 5 runs (2 to 11 atoms): 7 to 101 s each on 4 vCPUs (AMD EPYC).", "def2-TZVPD single points in PySCF, in four functionals in SMD water, and in ωB97M-V also in C-PCM and a vacuum, 10 runs (2 to 19 atoms): 11 to 386 s each on 4 vCPUs (AMD EPYC, Intel Xeon)."]}